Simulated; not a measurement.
{"formula": "Sm2CuO4", "space_group": "I4/mmm", "property": "infrared spectrum", "method": {"name": "r²SCAN, from the harmonic vibrations at Γ and the Born charges, with those charges from Berry phases, and with the electronic permittivity in HSE06", "program": "our DFT code", "known_error": "In our tests of r²SCAN on 200 measured infrared and Raman lines of 41 crystals, half of the frequencies were within 1.6% and nine in ten within 7%, soft ones worst, but no intensity was compared with a measurement; none of those tests used our PAW files with 4f in the core or was on a magnet."}, "notes": ["Only a few kinds of bond are examined in naming a mode's motion, so it may also stretch others.", "The magnetic order has less symmetry than the atoms, and the modes are averaged over its domains, so any splitting that it causes is left out.", "The lines are at their harmonic, transverse frequencies. Stability away from Γ wasn't calculated. Intensities are areas, averaged over directions and for a mole of the formula as it's written. A relative one has the largest as 100, and is null where symmetry forbids the line. Brackets give the direction of the field that is absorbed. Only the main shares of the kinetic energy are given.", "The remaining notes are on the crystal's structure and ground state.", "Sm is calculated as trivalent, with its 4f electrons held in the core, so their moment and levels are left out. Its PAW file is pslibrary's, regenerated with an added f projector that was set by agreement with VASP.", "Sm's empty 4f level may really lie below the conduction band, and narrow the gap.", "r²SCAN can choose the wrong magnetic order, or give one to a crystal that really has none."], "caution": "The crystal's structure or ground state is in some doubt; see the notes after the results.", "values": {"infrared_active_lines": 7, "strongest_line_cm-1": null}, "structure": {"cell": {"a": 3.906, "c": 12.004}, "sites": [["Sm", "4e", 0, 0, 0.3504], ["Cu", "2a", 0, 0, 0], ["O", "4c", 0, 0.5, 0], ["O", "4d", 0, 0.5, 0.25]], "relaxed_in": "r²SCAN", "starting_structure": "a calculated one from the Materials Project"}, "ground_state": {"method": "r²SCAN", "program": "our DFT code", "energy_above_hull_meV_per_atom": 0, "magnetic_order_without_4f_moments": "antiferromagnetic"}, "notes_on_the_results": {"notes": ["In our tests HSE06's electronic permittivity was 5% below the measured one in MnO, and 7 to 25% below PBEsol+U's in four oxides. In r²SCAN the gap is only 0.29 eV, under the 0.3 eV that we ask of an infrared spectrum. So the spectrum's numbers are only as calculated, and none but the number of lines counts as a value.", "By symmetry, the optical modes are A1g + B1g + 2Eg, seen in Raman spectra alone; 3A2u + 4Eu, seen in infrared spectra alone; and B2u, seen in neither.", "The Born charges, as means over directions and each element's atoms, are 3.96 for Sm, 1.98 for Cu and −2.47 for O. A line's dipole needn't follow from the mean Born charges, since their principal values run from 0.54 to 2.70 for Cu and from −3.16 to −1.82 for O.", "The remaining notes are on the crystal's structure and ground state.", "Without a U, the gap in r²SCAN of a compound with moments on an open d shell can be several times too narrow."]}, "run_times": {"this_property": ["Our DFT code, r²SCAN finite-difference Γ-point phonons with their ground state (14 atoms, 128 k-points, spin-polarised): 8.6 min on 16 vCPUs (AMD EPYC).", "Our DFT code, r²SCAN single point with Berry-phase polarisation, 10 runs (14 atoms, 7×7×7 k-mesh, spin-polarised): 9 to 42 s each on 16 vCPUs, summing to 4.5 min.", "Our DFT code, HSE06 single point (14 atoms, 48 k-points, spin-polarised): 3.6 min on 16 vCPUs (AMD EPYC).", "Our DFT code, HSE06 DFPT permittivity and Born charges with their ground state (14 atoms, 48 k-points, spin-polarised): 13 min on 32 vCPUs (AMD EPYC).", "Together these used 11 vCPU-hours."]}}